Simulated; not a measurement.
{"material": "amorphous SiO₂/largely crystalline HfO₂ with an oxide layer of 75% Ga and 25% Sn", "family": "dipole layers between amorphous silica and largely crystalline hafnia", "design": {"dopant": "Ga", "codopant": "Sn", "share": 25}, "added_cations_1e14_per_cm2": {"Ga": 5.44, "Sn": 1.81}, "method": "Learned potentials made this structure. NEP89 quenched the two films, and PET-MAD relaxed them, and then, with every mass set to 25 u, melted the middle of the stack at 5000 K, held it at 3200 K for 4.5 ps, cooled it to 1400 K in 9 ps and then to 100 K, and relaxed it. r²SCAN at 500 eV (PAW, Γ point, dipole correction) then relaxed it for up to 12 steps, towards 0.12 eV/Å. Atoms tagged 0 stayed where the potentials put them, and those tagged 2 moved as one body. The undoped stacks' and crystalline oxides' values were calculated beforehand in the DFT code, with the same PAW files. A threshold shift is the vacuum step of a blank, which is the same stack with a layer of HfO₂, less this stack's.", "check_against_measurements": "This method missed its check: for six elements, differences between mean shifts were 0.32 V off, where 0.25 was allowed and predicting no change gives 0.44. That supports a large change's direction, and not its size. The other quantities are unchecked. No measured shift was compared for Ga. No measured shift was compared for Sn.", "limits": "There is no silicon channel, gate metal or fixed charge, and the layer was put at the interface by hand. The potentials have no explicit long-range electrostatics. PET-MAD's energies favour large dipoles more than r²SCAN's do, so it probably exaggerates differences between layers. The slab's free faces can set its gap. The melt's height is fixed by an assumed volume for each oxide, which the added thickness mostly repeats.", "note": "This is one small glass. Its step scatters from glass to glass by 0.6 to 1.2 V, depending on the layer, so only the mean of many is a prediction. A state's shares are as the DFT code divides it among the atoms, and another division would give other shares.", "zero_of_the_shifts": "The blank only adds HfO₂ to HfO₂, which should shift nothing, yet its vacuum step lies 0.26 ± 0.05 V from that of the stack with no layer, for an unknown cause. So the zero of these shifts is unsure by about that much, and those from the blank were mostly more negative than the measured ones.", "threshold_shift_of_all_cells_V": {"mean": 0.078, "standard_error": 0.067, "cells": 119, "mean_from_the_stack_with_no_layer": 0.344}, "r2SCAN": {"vacuum_step_hafnia_less_silica_eV": -2.144, "slab_gap_eV": 3.679, "highest_filled_state_shares": {"O": 0.96, "Si": 0.03, "Hf": 0.0, "Sn": 0.0, "Ga": 0.01}, "lowest_empty_state_shares": {"O": 0.6, "Si": 0.03, "Hf": 0.07, "Sn": 0.24, "Ga": 0.07}, "threshold_shift_V": 1.128, "largest_force_left_eV_per_angstrom": 0.093, "dopants": {"Ga": {"effective_coordination_number": 3.88, "oxygen_bond_angstrom": 1.862, "share_of_its_oxygens_on_Si": 0.55, "share_of_its_oxygens_on_Hf": 0.64}, "Sn": {"effective_coordination_number": 4.44, "oxygen_bond_angstrom": 1.985, "share_of_its_oxygens_on_Si": 0.25, "share_of_its_oxygens_on_Hf": 0.62}}, "Si_O_Si_bridges": 39, "oxygens_on_one_Si": 18, "O_O_bonds": 0}, "structure_from_the_learned_potentials": {"cell_angstrom": [10.5, 10.5, 29.0], "elements": "O Si O O O Si Si Si Si O O Si O O O O Si O O O O O O Si O Si O O O O O Si O O O O Si O O Si O O Si O Si Si O O O Si Si Si Si O Si Si O Si O O O Si Si O O O O O O O O O O Hf O O O Hf Hf Hf O O O Hf O O O O Hf Hf Hf Hf O Hf Hf O O O O O Hf Hf O O O Hf Hf Hf O O O O O O O Hf O O O O O O O Hf O O Hf Hf Hf O O Hf O O O O Hf O O O O O O Hf O Sn Ga O Ga O O O O O Sn Ga O O Ga Ga O Ga O O O", "tags": "100111011111110000011000110101110111101010111000010100011101000001110001222211122121211111112122112221212221222211121112211212122111221122112212111111111111111111111", "positions_angstrom": [[3.524, 0.889, 12.185], [4.524, 10.298, 5.922], [1.972, 4.996, 6.468], [3.224, 10.293, 9.958], [1.13, 4.074, 10.001], [4.036, 2.44, 12.144], [3.104, 3.962, 7.038], [10.498, 4.639, 14.326], [6.295, 7.835, 10.282], [0.557, 8.327, 10.573], [6.582, 6.927, 16.246], [0.31, 8.913, 12.077], [1.83, 9.489, 12.32], [7.234, 4.434, 10.848], [4.598, 0.019, 7.56], [3.506, 0.895, 5.258], [0.924, 6.164, 6.933], [7.426, 4.479, 6.315], [9.435, 8.549, 8.632], [9.324, 5.303, 15.184], [7.47, 8.383, 11.242], [1.912, 10.171, 6.863], [0.801, 6.593, 8.502], [9.848, 1.529, 6.266], [10.004, 7.881, 13.018], [5.794, 2.617, 16.15], [3.828, 8.836, 5.698], [9.476, 2.35, 11.6], [4.62, 3.964, 6.371], [3.398, 2.971, 13.536], [3.089, 5.623, 10.878], [10.283, 7.427, 9.479], [3.237, 8.404, 8.216], [5.673, 2.578, 12.089], [5.199, 5.027, 12.469], [1.388, 5.115, 15.072], [2.39, 0.144, 11.293], [7.57, 10.186, 7.515], [7.658, 4.034, 13.295], [2.565, 8.672, 6.742], [9.817, 10.226, 12.134], [9.697, 3.078, 6.673], [6.441, 4.018, 12.199], [5.093, 7.287, 11.208], [4.203, 6.166, 11.897], [2.15, 1.126, 6.142], [9.974, 0.565, 7.579], [9.91, 5.659, 6.549], [6.497, 2.114, 6.902], [2.728, 4.308, 10.008], [7.138, 0.727, 6.332], [9.952, 0.91, 11.018], [8.919, 4.444, 7.021], [8.658, 4.427, 8.639], [4.135, 9.626, 8.845], [7.251, 5.008, 9.346], [5.55, 9.013, 9.428], [2.315, 4.519, 16.325], [6.092, 4.233, 8.517], [9.577, 5.986, 19.13], [2.488, 2.455, 7.037], [8.942, 10.105, 8.397], [6.124, 3.7, 6.974], [1.508, 7.546, 6.259], [8.492, 1.073, 5.487], [6.873, 6.601, 9.339], [8.972, 0.412, 9.816], [9.497, 6.288, 10.344], [3.309, 4.565, 8.503], [6.03, 0.002, 5.386], [0.724, 1.404, 5.409], [3.464, 3.073, 10.764], [3.599, 2.781, 21.924], [5.349, 3.898, 22.205], [0.102, 5.308, 21.723], [5.342, 5.269, 23.674], [7.117, 6.648, 13.71], [7.3, 9.848, 19.24], [7.561, 5.614, 19.201], [7.102, 1.315, 23.314], [7.1, 0.058, 21.732], [1.994, 0.497, 15.268], [1.848, 0.019, 23.686], [5.006, 2.453, 19.214], [7.097, 8.032, 21.915], [3.492, 9.095, 17.744], [1.644, 9.412, 20.131], [3.638, 5.411, 16.042], [0.078, 0.223, 19.434], [3.267, 5.465, 19.61], [7.382, 5.261, 15.368], [0.433, 1.75, 16.13], [3.588, 5.309, 21.723], [7.757, 0.213, 15.564], [8.853, 3.897, 22.208], [8.846, 5.272, 23.675], [1.926, 6.828, 19.88], [5.173, 4.225, 20.068], [8.855, 0.019, 23.684], [5.35, 0.02, 23.688], [5.347, 9.15, 22.215], [0.163, 7.592, 19.614], [3.596, 0.057, 21.731], [0.34, 2.078, 19.638], [0.102, 2.782, 21.925], [3.593, 6.56, 23.308], [1.85, 3.899, 22.211], [0.199, 3.947, 19.088], [0.101, 0.06, 21.727], [0.096, 8.034, 21.918], [5.353, 2.462, 23.734], [1.842, 7.712, 23.738], [8.816, 0.603, 18.53], [4.586, 6.505, 18.575], [5.36, 9.342, 19.946], [3.601, 1.312, 23.314], [7.776, 1.32, 14.032], [1.508, 7.976, 15.464], [5.006, 1.365, 15.478], [1.852, 2.462, 23.742], [5.347, 7.71, 23.736], [7.085, 7.565, 18.9], [9.676, 0.277, 15.804], [7.094, 6.562, 23.304], [1.182, 0.586, 17.72], [7.092, 5.308, 21.719], [3.495, 9.955, 19.571], [8.848, 9.15, 22.211], [0.102, 1.311, 23.315], [3.455, 1.306, 19.203], [0.336, 8.669, 18.013], [5.435, 7.936, 17.566], [7.104, 2.783, 21.921], [8.843, 7.712, 23.735], [2.289, 2.911, 16.105], [8.624, 3.698, 19.746], [1.845, 9.15, 22.212], [3.595, 8.033, 21.924], [1.8, 4.832, 17.834], [5.993, 3.884, 15.217], [1.846, 5.27, 23.685], [8.851, 2.462, 23.741], [9.101, 9.103, 20.09], [0.095, 6.564, 23.308], [4.933, 3.115, 17.433], [3.028, 6.927, 14.94], [3.308, 1.749, 14.886], [1.076, 0.962, 10.744], [8.206, 2.39, 18.316], [7.449, 4.784, 17.494], [7.258, 2.014, 16.672], [7.385, 9.15, 14.284], [0.041, 4.917, 12.767], [10.284, 2.973, 14.474], [1.74, 9.45, 16.693], [8.79, 2.548, 13.273], [6.641, 1.422, 19.261], [4.531, 8.194, 15.465], [8.189, 8.003, 12.866], [6.143, 7.882, 14.673], [9.945, 3.015, 17.403], [10.387, 4.854, 10.997], [1.955, 3.992, 20.146], [3.405, 6.878, 13.086], [6.677, 9.67, 17.323]]}, "structure_after_r2SCAN": {"cell_angstrom": [10.5, 10.5, 29.0], "elements": "O Si O O O Si Si Si Si O O Si O O O O Si O O O O O O Si O Si O O O O O Si O O O O Si O O Si O O Si O Si Si O O O Si Si Si Si O Si Si O Si O O O Si Si O O O O O O O O O O Hf O O O Hf Hf Hf O O O Hf O O O O Hf Hf Hf Hf O Hf Hf O O O O O Hf Hf O O O Hf Hf Hf O O O O O O O Hf O O O O O O O Hf O O Hf Hf Hf O O Hf O O O O Hf O O O O O O Hf O Sn Ga O Ga O O O O O Sn Ga O O Ga Ga O Ga O O O", "tags": "100111011111110000011000110101110111101010111000010100011101000001110001222211122121211111112122112221212221222211121112211212122111221122112212111111111111111111111", "positions_angstrom": [[3.508, 0.95, 12.181], [4.524, 10.298, 5.922], [1.972, 4.996, 6.468], [3.244, 10.295, 9.973], [1.145, 4.094, 10.009], [4.015, 2.498, 12.153], [3.104, 3.962, 7.038], [10.474, 4.745, 14.284], [6.298, 7.862, 10.29], [0.55, 8.347, 10.575], [6.561, 7.065, 16.212], [0.309, 8.967, 12.063], [1.829, 9.533, 12.312], [7.22, 4.419, 10.847], [4.598, 0.019, 7.56], [3.506, 0.895, 5.258], [0.924, 6.164, 6.933], [7.426, 4.479, 6.315], [9.435, 8.549, 8.632], [9.308, 5.408, 15.151], [7.495, 8.436, 11.207], [1.912, 10.171, 6.863], [0.801, 6.593, 8.502], [9.848, 1.529, 6.266], [10.0, 7.96, 13.026], [5.754, 2.773, 16.127], [3.828, 8.836, 5.698], [9.502, 2.42, 11.554], [4.62, 3.964, 6.371], [3.335, 3.055, 13.515], [3.124, 5.691, 10.813], [10.286, 7.436, 9.478], [3.237, 8.404, 8.216], [5.65, 2.634, 12.153], [5.185, 5.1, 12.466], [1.355, 5.237, 15.029], [2.394, 0.184, 11.283], [7.57, 10.186, 7.515], [7.643, 4.124, 13.296], [2.565, 8.672, 6.742], [9.833, 10.297, 12.125], [9.697, 3.078, 6.673], [6.415, 4.076, 12.211], [5.108, 7.383, 11.28], [4.188, 6.233, 11.882], [2.15, 1.126, 6.142], [9.974, 0.565, 7.579], [9.91, 5.659, 6.549], [6.497, 2.114, 6.902], [2.734, 4.348, 10.002], [7.138, 0.727, 6.332], [9.964, 0.96, 10.984], [8.919, 4.444, 7.021], [8.658, 4.427, 8.639], [4.135, 9.626, 8.845], [7.244, 5.008, 9.349], [5.55, 9.009, 9.409], [2.278, 4.667, 16.29], [6.092, 4.233, 8.517], [9.548, 6.179, 19.132], [2.488, 2.455, 7.037], [8.942, 10.105, 8.397], [6.124, 3.7, 6.974], [1.508, 7.546, 6.259], [8.492, 1.073, 5.487], [6.847, 6.595, 9.374], [8.973, 0.431, 9.809], [9.489, 6.302, 10.333], [3.309, 4.565, 8.503], [6.03, 0.002, 5.386], [0.724, 1.404, 5.409], [3.486, 3.129, 10.762], [3.596, 3.006, 21.892], [5.346, 4.122, 22.174], [0.099, 5.532, 21.692], [5.339, 5.493, 23.642], [7.117, 6.753, 13.686], [7.274, 10.033, 19.204], [7.521, 5.785, 19.182], [7.098, 1.539, 23.283], [7.096, 0.283, 21.701], [1.951, 0.627, 15.264], [1.845, 0.243, 23.655], [4.956, 2.656, 19.192], [7.093, 8.256, 21.884], [3.493, 9.29, 17.704], [1.632, 9.613, 20.095], [3.598, 5.563, 16.018], [0.058, 0.439, 19.422], [3.243, 5.677, 19.574], [7.368, 5.386, 15.34], [0.381, 1.893, 16.109], [3.584, 5.533, 21.692], [7.694, 0.352, 15.509], [8.849, 4.121, 22.176], [8.842, 5.496, 23.643], [1.912, 7.03, 19.866], [5.194, 4.443, 20.026], [8.851, 0.244, 23.653], [5.346, 0.244, 23.656], [5.343, 9.374, 22.183], [0.141, 7.786, 19.588], [3.593, 0.282, 21.699], [0.31, 2.289, 19.613], [0.098, 3.006, 21.894], [3.589, 6.784, 23.277], [1.846, 4.124, 22.18], [0.179, 4.152, 19.053], [0.098, 0.284, 21.695], [0.092, 8.258, 21.887], [5.35, 2.686, 23.703], [1.838, 7.937, 23.707], [8.777, 0.82, 18.554], [4.553, 6.719, 18.543], [5.354, 9.554, 19.945], [3.597, 1.537, 23.283], [7.747, 1.445, 13.978], [1.504, 8.125, 15.454], [4.979, 1.51, 15.46], [1.849, 2.686, 23.71], [5.344, 7.934, 23.705], [7.06, 7.741, 18.866], [9.598, 0.449, 15.811], [7.091, 6.787, 23.272], [1.141, 0.746, 17.703], [7.089, 5.532, 21.688], [3.487, 10.136, 19.54], [8.844, 9.374, 22.179], [0.098, 1.535, 23.283], [3.427, 1.478, 19.173], [0.33, 8.807, 17.965], [5.425, 8.105, 17.496], [7.1, 3.007, 21.889], [8.839, 7.936, 23.704], [2.254, 3.056, 16.104], [8.602, 3.894, 19.733], [1.842, 9.374, 22.18], [3.591, 8.257, 21.893], [1.752, 5.009, 17.792], [5.943, 4.044, 15.199], [1.843, 5.494, 23.654], [8.847, 2.687, 23.71], [9.091, 9.296, 20.057], [0.092, 6.788, 23.277], [4.876, 3.273, 17.402], [2.999, 7.07, 14.897], [3.268, 1.88, 14.897], [1.087, 0.998, 10.711], [8.173, 2.604, 18.276], [7.434, 4.926, 17.481], [7.221, 2.176, 16.637], [7.371, 9.268, 14.252], [0.019, 5.0, 12.724], [10.26, 3.077, 14.442], [1.725, 9.605, 16.68], [8.791, 2.65, 13.217], [6.578, 1.627, 19.22], [4.514, 8.32, 15.395], [8.192, 8.108, 12.845], [6.134, 7.994, 14.62], [9.915, 3.186, 17.379], [10.358, 4.848, 10.957], [1.942, 4.198, 20.113], [3.3, 6.895, 13.043], [6.655, 9.842, 17.298]]}, "run_times": ["melt and quench of 2 cells with the learned potential PET-MAD, 64 runs (165 atoms): 4,170 to 7,216 s each on 4 vCPUs (AMD EPYC).", "r²SCAN relaxation, 128 runs (165 atoms): 129 to 1,462 s each on 16 vCPUs (AMD EPYC, Intel Xeon).", "HSE06 single point, 4 runs (165 atoms): 573 to 1,313 s each on 16 vCPUs (AMD EPYC, Intel Xeon)."]}